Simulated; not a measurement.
{"formula": "Sc2RuSnC", "space_group": "P4/mmm", "property": "plasma frequency and Fermi velocity", "method": {"name": "r²SCAN", "program": "The DFT code and BoltzTraP2 26.3.1", "known_error": "In our tests on 28 metals, its plasma frequencies missed the measured ones by 13% in the median and were mostly too high, most of all in the magnets Fe and FeSn, at 1.7 and 2.6 times the measured."}, "notes": ["BoltzTraP2 interpolated the bands from 231 irreducible k-points. The sums over the Fermi surface are at 300 K, without spin–orbit coupling. The plasma frequency is Drude's, unscreened. All electrons are taken to have one mean free path λ, which isn't calculated. Correlations that make electrons heavier are left out."], "structure": {"cell": {"a": 4.565, "c": 3.988}, "sites": [["Sc", "2e", 0, 0.5, 0.5], ["Ru", "1a", 0, 0, 0], ["Sn", "1c", 0.5, 0.5, 0], ["C", "1b", 0, 0, 0.5]], "relaxed_in": "r²SCAN", "starting_structure": "a calculated one from the Alexandria database"}, "values": {"plasma_frequency_eV": 5.07, "rms_fermi_velocity_1e5_m_per_s": 5.71, "resistivity_times_mean_free_path_1e-16_ohm_m2": 11.3, "lowest_plasma_frequency_eV": 4.77, "highest_plasma_frequency_eV": 5.64, "resistivity_times_mean_free_path_along_best_axis_1e-16_ohm_m2": 8.81, "resistivity_times_mean_free_path_along_worst_axis_1e-16_ohm_m2": 13.1}, "ground_state": {"method": "r²SCAN", "program": "dft", "energy_above_hull_meV_per_atom": 99, "magnetic_order": "none"}, "notes_on_the_results": {"notes": ["The plasma frequency is 4.77 eV in the ab plane and 5.64 along c, with a root mean square of 5.07. On their own k-mesh, these sums have 0.50 states per eV and atom at the Fermi level.", "The resistivity times λ is 13.1 × 10⁻¹⁶ Ω m² in the ab plane and 8.81 along c, with a harmonic mean of 11.3."]}, "run_times": {"this_property": ["r²SCAN single point with band energies, 3 runs (5 atoms, 504 k-points): from 11 s (bands at 90 k-points) to 16 s (bands at 320 k-points) on 4 vCPUs (Intel Xeon), summing to 40 s.", "BoltzTraP2, band interpolation and Boltzmann transport, 2 runs (5 atoms, 4 bands): 6 s (90 irreducible k-points) and 6 s (231 irreducible k-points) on 4 vCPUs (AMD EPYC).", "Together these used 3.5 vCPU-minutes."]}}